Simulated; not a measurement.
{"formula": "ScCuSi", "space_group": "P-62m", "property": "phonon spectrum", "method": {"name": "harmonic phonons by finite displacements in r²SCAN", "program": "The DFT code for the forces and phonopy 4.13 for the interpolation, with our own scripts for the force constants and sums", "known_error": "In our tests on crystals that r²SCAN makes metals without moments, the entropy at 298 K was typically 2% from the measured one and at worst 13% too low (13 crystals), the highest optical frequency at Γ, without any longitudinal shift, typically 4% and at worst 14% (14), and the zone's boundary wasn't tested."}, "notes": ["The force constants are from frozen waves at 6 distinct wavevectors, on a superlattice that is at least 12 Å across.", "The electrons are smeared by 0.15 eV, which weakens any anomaly that comes from the Fermi surface.", "The sums over the modes are given whether or not the crystal survives to each temperature, and leave out anharmonicity, thermal expansion and the electrons' part.", "The k-points can move a metal's low modes far: in our tests a denser mesh raised one by half in one metal, and made a large imaginary one real in another.", "An instability that the Fermi surface causes between the calculated wavevectors could be missed, as could a weak one to a uniform strain.", "The Debye temperature is that of a Debye spectrum with the same mean frequency, and can lie far from the usual one, which rests on the sound waves.", "The dispersion's lines are in the reciprocal axes of the conventional cell, and run from Γ up to the wave that doubles the primitive cell. A point with * is interpolated, which is least sure for the lowest branches, and can make a real mode imaginary."], "values": {"has_imaginary_modes": false, "highest_frequency_cm-1": 396, "optical_frequencies_at_gamma_cm-1": [123, 123, 142, 148, 151, 151, 170, 186, 186, 202, 204, 204, 232, 232, 292, 299, 300, 300, 325, 325, 329, 348, 348, 383], "frequencies_at_zone_boundary_cm-1": {"M": [87, 100, 105, 106, 120, 137, 141, 146, 156, 173, 176, 191, 195, 197, 207, 220, 235, 260, 290, 307, 308, 327, 342, 343, 348, 352, 366], "L": [98, 126, 129, 133, 135, 138, 143, 154, 157, 170, 178, 181, 203, 214, 224, 229, 238, 239, 306, 307, 311, 319, 329, 345, 357, 379, 390], "A": [122, 122, 136, 136, 140, 146, 158, 158, 166, 168, 168, 186, 186, 188, 222, 239, 239, 262, 303, 303, 307, 307, 321, 358, 358, 367, 396]}, "dispersion_cm-1": {"(ζ, 0, 0)": {"ζ = 0": [0, 0, 0, 123, 123, 142, 148, 151, 151, 170, 187, 187, 202, 204, 204, 232, 232, 292, 299, 300, 300, 325, 325, 329, 348, 348, 383], "ζ = 1/4*": [54, 63, 90, 119, 122, 135, 146, 151, 156, 156, 178, 189, 194, 202, 218, 222, 233, 280, 291, 304, 306, 326, 334, 339, 347, 348, 377], "ζ = 1/2": [87, 100, 105, 106, 120, 137, 141, 146, 156, 173, 176, 191, 195, 197, 207, 220, 235, 260, 290, 307, 308, 327, 342, 343, 348, 352, 366]}, "(ζ, ζ, 0)": {"ζ = 0": [0, 0, 0, 123, 123, 142, 148, 151, 151, 170, 187, 187, 202, 204, 204, 232, 232, 292, 299, 300, 300, 325, 325, 329, 348, 348, 383], "ζ = 1/3*": [103, 103, 104, 112, 112, 119, 152, 152, 166, 166, 181, 185, 185, 187, 222, 234, 238, 238, 290, 308, 308, 328, 344, 344, 346, 359, 359], "ζ = 1/2": [87, 100, 105, 106, 120, 137, 141, 146, 156, 173, 176, 191, 195, 197, 207, 220, 235, 260, 290, 307, 308, 327, 342, 343, 348, 352, 366]}, "(0, 0, ζ)": {"ζ = 0": [0, 0, 0, 123, 123, 142, 148, 151, 151, 170, 187, 187, 202, 204, 204, 232, 232, 292, 299, 300, 300, 325, 325, 329, 348, 348, 383], "ζ = 1/4": [87, 87, 116, 131, 131, 141, 155, 155, 171, 181, 190, 190, 197, 197, 209, 216, 216, 255, 302, 302, 303, 334, 334, 344, 344, 371, 382], "ζ = 1/2": [122, 122, 136, 136, 140, 146, 158, 158, 166, 168, 168, 186, 186, 188, 222, 239, 239, 262, 303, 303, 307, 307, 321, 358, 358, 367, 396]}}, "density_of_states": {"bin_width_cm-1": 20, "percent_of_modes": [0, 0, 0, 1, 3, 6, 13, 10, 8, 10, 5, 7, 3, 2, 2, 11, 8, 7, 4, 3]}, "mean_frequency_cm-1": 224, "mean_frequency_by_element_cm-1": {"Sc": 224, "Cu": 147, "Si": 300}, "debye_temperature_of_the_mean_frequency_K": 429, "widest_gap_cm-1": 0, "zero_point_energy_meV_per_atom": 41.6, "vibrational_free_energy_meV_per_atom": {"50 K": 41, "100 K": 39, "200 K": 26, "298 K": 3, "600 K": -108, "1000 K": -314}, "vibrational_entropy_J_per_K_mol_atoms": {"50 K": 1.4, "100 K": 6.7, "200 K": 18.0, "298 K": 26.5, "600 K": 43.0, "1000 K": 55.5}, "isochoric_heat_capacity_J_per_K_mol_atoms": {"50 K": 4.0, "100 K": 12.1, "200 K": 19.9, "298 K": 22.4, "600 K": 24.3, "1000 K": 24.7}, "isochoric_specific_heat_at_298_K_J_per_g_K": 0.492, "mean_on_site_force_constant_N_per_m": {"Sc": 146, "Cu": 87, "Si": 158}, "rms_displacement_along_one_axis_at_298_K_Å": {"Sc": 0.072, "Cu": 0.082, "Si": 0.071}, "rms_displacement_along_one_axis_at_0_K_Å": {"Sc": 0.043, "Cu": 0.044, "Si": 0.047}, "rms_displacement_by_axis_at_298_K_Å": {"Sc": {"c": 0.07, "perpendicular to c": 0.073}, "Cu": {"c": 0.089, "perpendicular to c": 0.079}, "Si": {"c": 0.066, "perpendicular to c": 0.074}}}, "structure": {"cell": {"a": 6.382, "c": 3.935}, "sites": [["Sc", "3f", 0.431, 0, 0], ["Cu", "3g", 0.758, 0, 0.5], ["Si", "1a", 0, 0, 0], ["Si", "2d", "1/3", "2/3", 0.5]], "relaxed_in": "r²SCAN", "starting_structure": "a calculated one from the Materials Project"}, "ground_state": {"method": "r²SCAN", "program": "dft", "energy_above_hull_meV_per_atom": 0, "magnetic_order": "none"}, "notes_on_the_results": {"notes": ["The zone's boundary is listed only where a wave doubles the cell. The softest mode there has 50% of its kinetic energy on Sc, 31% on Cu and 19% on Si, and moves the atoms mostly perpendicular to c. Sc moves furthest.", "The spectrum has no gap wider than 6 cm⁻¹."]}, "run_times": {"this_property": ["r²SCAN single point (9 atoms, 1,024 k-points): 32 s on 4 vCPUs (Intel Xeon).", "r²SCAN single point, 39 runs: from 32 s (9 atoms, 1,024 k-points) to 4.0 min (36 atoms, 256 k-points) on 16 vCPUs, summing to 77 min.", "phonopy, phonon spectrum and thermal properties from given force constants (9 atoms): 2 s on 4 vCPUs (AMD EPYC).", "phonopy, phonon density of states from given force constants (9 atoms): 2 s on 4 vCPUs (AMD EPYC).", "phonopy, phonon dispersion from given force constants (9 atoms): 1 s on 4 vCPUs (AMD EPYC).", "Together these used 21 vCPU-hours."]}}